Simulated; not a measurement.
{"formula": "La3Co7Ni2", "space_group": "R-3m", "property": "electric field gradients and quadrupole couplings", "method": {"name": "r²SCAN", "program": "our DFT code", "known_error": "In our tests on 74 crystals, none a known magnet or with a U, 83 quadrupole couplings lay typically 10% from the measured ones, but small ones can be far off, and in four salts with nearly degenerate d orbitals Fe's Mössbauer splittings were mostly 1.6 to 3 times too large."}, "notes": ["The gradients are for atoms at rest. Vzz is the tensor's principal value of largest size. A coupling is the size of eQVzz/h, for the isotope's tabulated quadrupole moment Q (Stone, IAEA, INDC(NDS)-0833, 2021). A site's number counts its element's sites in the structure's order.", "The gradient at Ni is less sure than the known error says. In our repeats of gradients over 0.3 × 10²¹ V/m² that passed our other checks, our DFT code's and VASP's sizes differed by over a quarter at 17 of 48 sites of Ni and 12 of 44 of Ir, against 4% of all others.", "The remaining notes are on the crystal's structure and ground state.", "r²SCAN puts the magnetic metals Cr, Fe and Co too low in energy beside many of their compounds, so one that has been made can seem unstable, most of all where that element is among its competing phases.", "r²SCAN can give a metal moments that are too large, or that the real one lacks, and can choose the wrong order."], "caution": "Some of these results are doubtful; see the notes after them.", "values": {"sites": {"La1": {"Vzz_1e21_V_per_m2": 6.43, "asymmetry": 0.0, "isotope": "139La", "quadrupole_coupling_size_MHz": 32.0, "highest_NQR_line_MHz": 6.87}, "La2": {"Vzz_1e21_V_per_m2": -6.46, "asymmetry": 0.0, "isotope": "139La", "quadrupole_coupling_size_MHz": 32.2, "highest_NQR_line_MHz": 6.89}, "Co1": {"Vzz_1e21_V_per_m2": -3.13, "asymmetry": 0.0, "Vzz_axis": "along c", "isotope": "59Co", "quadrupole_coupling_size_MHz": 31.8, "highest_NQR_line_MHz": 6.82}, "Co2": {"Vzz_1e21_V_per_m2": 2.88, "asymmetry": 0.29, "Vzz_axis": "at right angles to c", "isotope": "59Co", "quadrupole_coupling_size_MHz": 29.2, "highest_NQR_line_MHz": 6.21}, "Ni": {"Vzz_1e21_V_per_m2": -2.32, "asymmetry": 0.0, "isotope": "61Ni", "quadrupole_coupling_size_MHz": 9.09, "highest_NQR_line_MHz": 4.55}}}, "structure": {"cell": {"a": 4.961, "c": 26.265}, "sites": [["La", "3a", 0, 0, 0], ["La", "6c", 0, 0, 0.138], ["Co", "3b", 0, 0, 0.5], ["Co", "18h", 0.1654, 0.8346, 0.4114], ["Ni", "6c", 0, 0, 0.3325]], "relaxed_in": "r²SCAN", "starting_structure": "a calculated one from the Alexandria database"}, "ground_state": {"method": "r²SCAN", "program": "our DFT code", "energy_above_hull_meV_per_atom": 90, "magnetic_order": "ferrimagnetic", "kind_of_order_is_decided_in_this_method": false}, "notes_on_the_results": {"notes": ["By Löwdin's projections, Co1's d orbitals hold 7.79 electrons, and dxy + dx²−y² − (dxz + dyz)/2 − dz² is +0.19, with z along the axis of Vzz; Co2's d orbitals hold 7.79 electrons, and dxy + dx²−y² − (dxz + dyz)/2 − dz² is −0.08, with z along the axis of Vzz. These counts move charge from anions to cations, so they compare only between sites with like neighbours, and to about 0.03 electron. A positive imbalance makes Vzz more positive, but uneven p orbitals, which aren't counted, often outweigh it.", "At La1, La2 and Ni, a coarser mesh of k-points may change the gradient by up to a quarter, or by 0.04 × 10²¹ V/m² where it is small.", "The gradients are those of the magnetic state, whose order, uneven filling of the orbitals or slight distortion can give a site a gradient or an asymmetry that the structure's symmetry forbids. Where it makes a site's atoms differ, the largest is given. Vzz runs from +1.67 to +2.88 at Co2, from −6.46 to −5.77 at La2 and from −2.32 to −1.95 at Ni. An NQR line leaves out the hyperfine field of that order, which would split it.", "The remaining notes are on the crystal's structure and ground state.", "The magnetic order is undecided, since most of the net moment is that of Co spins, alone or in chains or layers, on which the other spins' couplings largely cancel, and no order was obtained that differs only in that these alternate.", "In its magnetic order, a distortion shifts atoms by up to 0.01 Å, which is averaged out in the structure that is given."]}, "run_times": {"this_property": ["Our DFT code, r²SCAN single point with electric field gradients, 2 runs (12 atoms, spin-polarised): 77 s (500 k-points) and 4.0 min (1,323 k-points) on 16 vCPUs (Intel Xeon).", "Our DFT code, r²SCAN single point (12 atoms, 500 k-points, spin-polarised): 2.7 min on 16 vCPUs (Intel Xeon).", "Together these used 2.1 vCPU-hours."]}}